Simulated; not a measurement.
{"formula": "Ba2CoWO6", "space_group": "Fm-3m", "property": "the electronic and static permittivities, Born charges and optical vibrations at Γ", "method": {"name": "the dielectric response, starting from the crystal as relaxed in RPBE", "program": "our DFT code", "run_in": "RPBE", "as_run": ["Our DFT code calculated the response to a field and the vibrations at Γ by perturbation theory in RPBE, for the relaxed crystal, in its magnetic order and averaged over that order's domains."], "by_quantity": ["birefringence: RPBE, of the electrons alone, at long wavelengths; in size", "refractive index: RPBE, of the electrons alone, at long wavelengths"], "in_general": "Perturbation theory gives the electronic permittivity and, except in most magnets, the Born charges. Where it can't take the ground state's functional, another stands in. Harmonic vibrations give the ions' part. Against measurements, r²SCAN's electronic permittivity was typically 5% off (HSE06's 2%), at worst 31% high or 66% low, and the top frequency 3%. Across 120 crystals, r²SCAN's static permittivity was typically 4% off below 20, and 21% above. Our DFT code gives the electrons' response and force constants. A repeat uses VASP. Our own scripts take slopes where runs give only forces or Berry phases, impose symmetry and sum rules, find the modes, and apply Gonze and Lee's formulas.", "caveats": ["In our tests r²SCAN's ε∞ was 7% above measurement in GaAs, but 29% in Cu₂O, whose band edge has d states."]}, "notes": ["Our DFT code calculated the response to a field and the vibrations at Γ by perturbation theory in RPBE, for the relaxed crystal, in its magnetic order and averaged over that order's domains."], "caution": "Some of these results are doubtful; see the notes after them.", "structure": {"cell": {"a": 8.248}, "sites": [["Ba", "8c", 0.25, 0.25, 0.25], ["Co", "4a", 0, 0, 0], ["W", "4b", 0.5, 0.5, 0.5], ["O", "24e", 0.263, 0, 0]], "relaxed_in": "RPBE", "starting_structure": "a measured one from the Crystallography Open Database"}, "values": {"electronic_permittivity": 6.61, "static_permittivity": 38.4, "refractive_index": 2.572, "birefringence": 0, "lowest_optical_vibration_at_Γ_in_cm⁻¹": 104, "highest_vibration_at_Γ_without_the_longitudinal_shift_in_cm⁻¹": 734, "highest_vibration_at_Γ_with_the_longitudinal_shift_in_cm⁻¹": 734}, "notes_on_the_results": {"notes": ["Electronic permittivity ε∞, with the ions held: 6.61. Well below the gap and above the vibrations, the mean gives a refractive index of 2.572. In RPBE, whose gaps are usually too narrow, the least direct gap is only 0.63 eV, so the index and the figures that follow from it may be too large. In our tests r²SCAN's ε∞ was 7% above measurement in GaAs, but 29% in Cu₂O, whose band edge has d states.", "Born charges in e, as means over directions: Ba +2.86, Co +2.86, W +7.85, O −2.74 (principal values −4.56, −1.83 and −1.83).", "Static permittivity, with the ions free and the cell held: 38.4. Of the 31.8 that the ions add to the mean, 14.0 comes from the vibration at 151 cm⁻¹ (kinetic energy 81% Co and 17% O), 9.27 from that at 110 cm⁻¹ (55% Ba, 24% W and 17% O) and 6.93 from that at 286 cm⁻¹ (54% O and 42% W). The polar vibrations' mean frequency, weighted by what each adds and taken over inverse squares, is 147 cm⁻¹.", "Optical vibrations at Γ, without the longitudinal shift, in cm⁻¹: 104 (×3), 110* (×3), 111 (×3), 151* (×3), 253 (×3), 286* (×3), 404 (×3), 480 (×2), 512* (×3), 734. Those marked * are infrared-active. The lowest one's kinetic energy is 100% Ba, and the highest one's 100% O. With the field that a long polar wave brings, the polar vibrations reach 617 cm⁻¹ at most, so the highest frequency is still the 734 of one that isn't polar."], "on_the_method": {"caveats": ["In RPBE, whose gaps are usually too narrow, the least direct gap is only 0.63 eV, so the index and the figures that follow from it may be too large."]}}, "run_times": {"this_calculation": ["Our DFT code, RPBE DFPT Γ-point phonons, permittivity and Born charges with their ground state (20 atoms, 196 k-points, 256-point k-mesh for the field's response in a reduced basis, spin-polarised): 15 min on 32 vCPUs (Intel Xeon)."]}}